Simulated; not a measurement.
{"formula": "ZnCrTi(PO4)3", "space_group": "R3c", "property": "Bader charges", "method": {"name": "r²SCAN+U (U = 1 eV on Cr and 1.4 eV on Ti), with Bader's analysis of the density", "program": "our DFT code", "known_error": "In our tests on over 100 crystals, our DFT code's and VASP's mean charges of an element differed by 0.01 e in the median, and by about 0.3 e at most, in perchlorates, where our DFT code's match a calculation with all the electrons."}, "notes": ["Sites are numbered by element in the order of the structure's list, and are given only where an element's atoms differ by 0.05 e or more.", "A Bader charge is not an oxidation state: in a salt it's usually smaller, and in an alloy it also counts how the atoms share the space.", "Our own script averages the atoms' charges, and gives any maximum of the density on a bond between two like atoms of a non-metal or metalloid to those atoms.", "The remaining notes are on the crystal's structure and ground state.", "In our tests on oxides, the gap in r²SCAN with a U missed measured ones by 0.5 eV on average, and was about as often too wide as too narrow.", "r²SCAN+U can choose the wrong magnetic order, or give one to a crystal that really has none."], "caution": "The crystal's structure or ground state is in some doubt; see the notes after the results.", "structure": {"cell": {"a": 8.516, "c": 20.511}, "sites": [["Zn", "6a", 0, 0, 0.0003], ["Cr", "6a", 0, 0, 0.1399], ["Ti", "6a", 0, 0, 0.3549], ["P", "18b", 0.0003, 0.2936, 0.2476], ["O", "18b", 0.0051, 0.1925, 0.3093], ["O", "18b", 0.0209, 0.1835, 0.9232], ["O", "18b", 0.1412, 0.4685, 0.8537], ["O", "18b", 0.1668, 0.4852, 0.2417]], "relaxed_in": "r²SCAN+U (U = 1 eV on Cr and 1.4 eV on Ti)", "starting_structure": "a calculated one from the Materials Project"}, "values": {"mean_charges_e": {"Zn": 1.48, "Cr": 2.02, "Ti": 2.48, "P": 3.91, "O": -1.47}, "charges_of_unlike_sites_e": {"O1": -1.43, "O2": -1.48, "O3": -1.5, "O4": -1.48}, "mean_basin_volumes_Å3": {"Zn": 10.1, "Cr": 7.5, "Ti": 6.8, "P": 2.8, "O": 15.0}}, "ground_state": {"method": "r²SCAN+U", "program": "our DFT code", "energy_above_hull_meV_per_atom": 8, "magnetic_order": "ferromagnetic", "kind_of_order_is_decided_in_this_method": false}, "notes_on_the_results": {"notes": ["The remaining notes are on the crystal's structure and ground state.", "The magnetic order is undecided, since the lowest states are too close to rank with confidence.", "The gap depends on the order: in r²SCAN+U and on the same k-points, another state, with opposed spins and no net moment, has a gap that is 0.08 eV wider."]}, "run_times": {"this_property": ["Our DFT code, r²SCAN+U single point with Bader charges (36 atoms, 128 k-points, spin-polarised): 71 s on 16 vCPUs (AMD EPYC)."]}}